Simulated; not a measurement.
{"formula": "CoNi4Rh4", "space_group": "I4/mmm", "property": "optical response and colour of a metal", "method": {"name": "r²SCAN", "program": "dft", "known_error": "In our tests on 21 metals, its reflectance near 633 nm missed the measured one by 4 percentage points in the median, but by 19 to 28 in copper, TiN and AuAl₂, and in an earlier test by 38 in VN."}, "notes": ["The spectrum is that of independent particles, without local fields or spin–orbit coupling. The free electrons' damping isn't calculated, but taken as 0.1 eV. The transitions between bands are smeared by 0.1 eV, and their lifetimes, which would smooth peaks and dips, are left out.", "A reflectance is a flat surface's at normal incidence, and the colour is that of its mirror reflection in daylight. They and ε are means over polarisations. The film is free-standing and has that mean ε, and the sunlight is AM1.5G. The sphere is far smaller than the wavelength, and a value for a range is a mean over photon energy.", "These are the figures of the magnetic order that is given, and can change much with that order. The plasma energy and colour can be far off if the moments are false.", "The lowest plasmon is taken as the first energy at which ε₁ rises through zero with an ε₂ under 2, or under 5 if that zero is sharp. The strongest peak of energy loss can lie far higher. Over 8 eV ε₁ often grazes zero, so the plasmon can be many eV wide, and another zero could have counted. Its energy hasn't been tested against measurement.", "The remaining notes are on the crystal's structure and ground state.", "r²SCAN puts the magnetic metals Cr, Fe and Co too low in energy beside many of their compounds, so one that has been made can seem unstable, most of all where that element is among its competing phases.", "r²SCAN can give a metal moments that are too large, or that the real one lacks, and can choose the wrong order."], "caution": "The crystal's structure or ground state is in some doubt; see the notes after the results.", "values": {"unscreened_plasma_energy_of_free_electrons_eV": 5.48, "least_unscreened_plasma_energy_over_polarisations_eV": 5.35, "polarisation_of_plasmon_and_onset": "none, as they are those of the mean ε", "lowest_plasmon_eV": 23.0, "interband_onset_eV": null, "reflectance_percent": {"450 nm": 69, "550 nm": 72, "633 nm": 72, "650 nm": 72}, "permittivity_at_633_nm": {"ε1": -18, "ε2": 29}, "interband_ε2": {"0.5 eV": 124, "0.75 eV": 80, "1 eV": 62, "1.25 eV": 53, "1.5 eV": 41, "2 eV": 28, "3 eV": 14, "5 eV": 4.9}, "plasmonic_quality_−ε1/ε2_at_633_nm": 0.62, "colour_CIELAB": {"L*": 88, "a*": 0, "b*": 2, "C*": 2}, "sunlight_absorbed_by_an_opaque_piece_percent": 25, "daylight_through_a_10_nm_film_percent": 15, "width_of_hyperbolic_range_eV": 0.0, "absorption_of_a_small_sphere_in_water_um2_per_um3": {"400 to 700 nm": 11, "700 to 1350 nm": 2.5}, "mean_interband_ε2_from_800_to_2500_nm": 67}, "structure": {"cell": {"a": 7.723, "c": 3.692}, "sites": [["Co", "2a", 0, 0, 0], ["Ni", "8h", 0.3368, 0.3368, 0], ["Rh", "8i", 0.3246, 0, 0]], "relaxed_in": "r²SCAN", "starting_structure": "a calculated one from the Alexandria database"}, "ground_state": {"method": "r²SCAN", "program": "dft", "energy_above_hull_meV_per_atom": 22, "magnetic_order": "ferromagnetic"}, "notes_on_the_results": {"notes": ["The free electrons' plasma energy is 5.48 eV (5.4 across c and 5.7 along c). The mean ε₁ first rises through zero at 8.66 eV, but with an ε₂ of 2.2 that is too damped to count as a plasmon. With such a loss a zero counts only if its width is under a fifth of its energy, and this one's width is 6.46 eV. The lowest zero that is sharp, or has little loss, is the plasmon at 23.00 eV.", "The mean ε₂ of the transitions between bands is already over 1 at 0.3 eV, the lowest energy that is looked at, so no onset is given. A clear window, in which it stays under 1 just above the plasmon, is looked for only where the plasmon lies under 5 eV.", "The absorption of a small sphere of it in water has no strong, clear peak between 0.5 and 5 eV, but rises to 109 μm² per μm³ by 5 eV. The sphere's plasmon needs ε₁ near −3.5 and a small ε₂.", "The remaining notes are on the crystal's structure and ground state.", "The ground state leaves out spin–orbit coupling, which is strong on Rh, and can change or remove the moments, and with them the order and any gap."]}, "run_times": {"this_property": ["r²SCAN single point with independent-particle optics (9 atoms, 1,029 k-points, 167 bands, k·p interpolation between the k-points, spin-polarised): 90 s on 16 vCPUs (AMD EPYC)."]}}